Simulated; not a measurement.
{"formula": "Mn2NiCuSb2", "space_group": "R3m", "property": "orbital make-up of the electronic states", "method": {"name": "r²SCAN, with Löwdin's projections of the states", "program": "our DFT code", "known_error": "In our tests on 61 crystals, our DFT code and VASP agreed within 0.05 eV on a centre and 1 point on a share nine times in ten, but another choice of orbitals often changes a share by 10 to 60% of itself, and typically moves a centre by 0.1 eV, or by 0.3 for an early metal's d and 0.7 for a metal's p."}, "notes": ["Our DFT code projects the states on free atoms' orbitals, made orthogonal by Löwdin's method, and our own script averages over energy, so counts and shares are approximate.", "A shell's centre is the mean energy of the middle 80% of its filled states, over all its element's atoms, and its marks are the means around their 10% and 90% points. Its count includes its share of the bonds, so a formally empty shell has one too.", "Energies are from the Fermi level, and states are counted down to −12 eV, or −17 for Sb 5s and Sb 5p. A shell may have gaps between its marks, so its centre is a mean and needn't be a level. Weight in a distant band can pull a mark far out, and the centre too.", "Densities of states are of both spins, and are converged to about 5%, except beside narrow peaks and in dips. Those at the Fermi level are averaged over about 0.1 eV, so beside a steep edge they take in its tail.", "The rest of the states lies in shells that aren't named, such as most elements' outer s, or in no orbital, as between the atoms. Most metals' empty p shells aren't projected on, so their neighbours' counts and shares take in part of that weight.", "These states are calculated without spin–orbit coupling, which would split Sb 5p.", "The remaining notes are on the crystal's structure and ground state.", "r²SCAN can give a metal moments that are too large, or that the real one lacks, and can choose the wrong order.", "r²SCAN's large moments on Mn made several metals' volumes over 5% too large in our tests."], "values": {"filled_shells": {"Mn 3d": {"electrons_per_atom": 5.5, "centre_eV": -3.57, "lower_mark_eV": -5.0, "upper_mark_eV": -1.7}, "Ni 3d": {"electrons_per_atom": 9.0, "centre_eV": -2.37, "lower_mark_eV": -3.9, "upper_mark_eV": -1.4}, "Cu 3d": {"electrons_per_atom": 9.7, "centre_eV": -4.12, "lower_mark_eV": -5.0, "upper_mark_eV": -3.0}, "Sb 5s": {"electrons_per_atom": 1.7, "centre_eV": -10.29, "lower_mark_eV": -11.5, "upper_mark_eV": -5.0}, "Sb 5p": {"electrons_per_atom": 4.0, "centre_eV": -3.95, "lower_mark_eV": -6.3, "upper_mark_eV": -1.1}}, "states_at_the_fermi_level_per_eV_per_atom": 0.17, "mean_states_per_eV_per_atom_in_ranges_from_the_fermi_level": {"−1.5 to 0 eV": 0.42, "−0.3 to 0 eV": 0.19, "0 to 0.3 eV": 0.18, "0 to 1.5 eV": 0.52}, "shares_at_the_fermi_level_percent": {"Sb 5p": 51, "Ni 3d": 14, "Mn 3d": 13, "Cu 3d": 4, "Sb 5s": 3, "the rest": 16}, "states_at_the_fermi_level_per_eV_per_atom_of_its_element": {"Mn 3d": 0.063, "Ni 3d": 0.14, "Cu 3d": 0.035, "Sb 5s": 0.015, "Sb 5p": 0.25}}, "structure": {"cell": {"a": 4.235, "c": 20.768}, "sites": [["Mn", "3a", 0, 0, 0], ["Mn", "3a", 0, 0, 0.4942], ["Ni", "3a", 0, 0, 0.1215], ["Cu", "3a", 0, 0, 0.6224], ["Sb", "3a", 0, 0, 0.2446], ["Sb", "3a", 0, 0, 0.7493]], "relaxed_in": "r²SCAN", "starting_structure": "a calculated one from the Materials Project"}, "ground_state": {"method": "r²SCAN", "program": "our DFT code", "energy_above_hull_meV_per_atom": 2, "magnetic_order": "ferromagnetic"}, "notes_on_the_results": {"notes": ["Within 1.5 eV of the Fermi level the density of states, per eV and atom and averaged over about 0.1 eV, is highest (1.55) at the upper end of that range. Within 1.5 eV of the Fermi level it is lowest (0.17) at the Fermi level."]}, "run_times": {"this_property": ["Our DFT code, r²SCAN single point with density of states (6 atoms, 10×10×10 k-mesh, 18×18×18 k-mesh for the density of states, spin-polarised): 73 s on 16 vCPUs (AMD EPYC)."]}}